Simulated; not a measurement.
{"formula": "PdAg4Au3", "space_group": "C2/m", "property": "electric field gradients and quadrupole couplings", "method": {"name": "r²SCAN", "program": "our DFT code", "known_error": "These runs use's own PAW data, which differ from the ground state's."}, "notes": ["The gradients are for atoms at rest. Vzz is the tensor's principal value of largest size. A coupling is the size of eQVzz/h, for the isotope's tabulated quadrupole moment Q (Stone, IAEA, INDC(NDS)-0833, 2021). A site's number counts its element's sites in the structure's order.", "Spin–orbit coupling is left out, which can move the gradients at and beside Au. In our tests it moved some heavy elements' by next to nothing, and Bi's in Bi₂Se₃ by over half."], "caution": "Some of these results are doubtful; see the notes after them.", "values": {"sites": {"Pd": {"Vzz_1e21_V_per_m2": 2.57, "asymmetry": 0.85, "isotope": "105Pd", "quadrupole_coupling_size_MHz": 41.0, "highest_NQR_line_MHz": 11.1}, "Ag1": {"Vzz_1e21_V_per_m2": -3.38, "asymmetry": 0.03}, "Ag2": {"Vzz_1e21_V_per_m2": -3.48, "asymmetry": 0.17}, "Au1": {"Vzz_1e21_V_per_m2": 8.08, "asymmetry": 0.29, "Vzz_axis": "at 35° to its shortest bond (to Ag)", "isotope": "197Au", "quadrupole_coupling_size_MHz": 107, "highest_NQR_line_MHz": 54.2}, "Au2": {"Vzz_1e21_V_per_m2": 9.2, "asymmetry": 0.07, "Vzz_axis": "at 90° to its shortest bond (to Au)", "isotope": "197Au", "quadrupole_coupling_size_MHz": 122, "highest_NQR_line_MHz": 60.9}}}, "structure": {"cell": {"a": 19.553, "b": 2.918, "c": 4.934, "beta": 104.46}, "sites": [["Pd", "2a", 0, 0, 0], ["Ag", "4i", 0.1237, 0, 0.4625], ["Ag", "4i", 0.3774, 0, 0.035], ["Au", "2d", 0, 0.5, 0.5], ["Au", "4i", 0.2499, 0, 0.2493]], "relaxed_in": "r²SCAN", "starting_structure": "a calculated one from the Alexandria database"}, "ground_state": {"method": "r²SCAN", "program": "our DFT code", "energy_above_hull_meV_per_atom": 24, "magnetic_order": "none"}, "notes_on_the_results": {"notes": ["By Löwdin's projections in our DFT code, Au1's d orbitals hold 9.77 electrons, and dxy + dx²−y² − (dxz + dyz)/2 − dz² is −0.02, with z along the axis of Vzz; Au2's d orbitals hold 9.78 electrons, and dxy + dx²−y² − (dxz + dyz)/2 − dz² is −0.01, with z along the axis of Vzz. These counts move charge from anions to cations, so they compare only between sites with like neighbours, and to about 0.03 electron. A positive imbalance makes Vzz more positive, but uneven p orbitals, which aren't counted, often outweigh it.", "The gradient at Pd is what is left of large parts that cancel. In our repeats of gradients over 0.3 × 10²¹ V/m² that passed our other checks, our DFT code's and VASP's sizes differed by over a quarter at 3 of 36 sites of Pd.", "The gradient at Au1 and Au2 is less sure than the known error says. Those of linear gold(I) were 11 to 38% too small, and those of square-planar gold(III) up to 1.9 mm/s off, most of all where the measured one is near zero.", "At Pd, Ag1 and Ag2, a coarser mesh of k-points may change the gradient by up to a quarter, or by 0.04 × 10²¹ V/m² where it is small.", "Where the asymmetry is near 1, Vzz's sign and axis say little."]}, "run_times": {"this_property": ["Our DFT code, r²SCAN single point with electric field gradients (8 atoms, 3,240 k-points): 24 s on 16 vCPUs (AMD EPYC).", "Our DFT code, r²SCAN single point with electric field gradients on a coarser k-mesh as a check (8 atoms, 1,620 k-points): 57 s on 16 vCPUs (Intel Xeon).", "Our DFT code, r²SCAN single point (8 atoms, 640 k-points): 19 s on 16 vCPUs (AMD EPYC).", "Together these used 27 vCPU-minutes."]}}